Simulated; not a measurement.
{"formula": "In8GaSn2", "space_group": "Immm", "property": "plasma frequency and Fermi velocity", "method": {"name": "r²SCAN", "program": "The DFT code and BoltzTraP2 26.3.1", "known_error": "In our tests on 28 metals, its plasma frequencies missed the measured ones by 13% in the median and were mostly too high, most of all in the magnets Fe and FeSn, at 1.7 and 2.6 times the measured."}, "notes": ["BoltzTraP2 interpolated the bands from 6374 irreducible k-points. The sums over the Fermi surface are at 300 K, without spin–orbit coupling. The plasma frequency is Drude's, unscreened. All electrons are taken to have one mean free path λ, which isn't calculated. Correlations that make electrons heavier are left out.", "The remaining notes are on the crystal's structure and ground state.", "r²SCAN puts grey tin, the reference for Sn, about 0.1 eV per atom too far below white tin, the metal (against the real difference in Mehl et al., arXiv:2010.07168). So a metal's formation energy can be about 0.1 eV too high for each Sn atom, as our fit to measured intermetallics also finds, with a wide scatter. That changes its energy above the hull only where elemental Sn is a competing phase."], "values": {"plasma_frequency_eV": 6.42, "rms_fermi_velocity_1e5_m_per_s": 10.1, "resistivity_times_mean_free_path_1e-16_ohm_m2": 12.9, "lowest_plasma_frequency_eV": 6.29, "highest_plasma_frequency_eV": 6.54, "resistivity_times_mean_free_path_along_best_axis_1e-16_ohm_m2": 12.6, "resistivity_times_mean_free_path_along_worst_axis_1e-16_ohm_m2": 13.3}, "structure": {"cell": {"a": 4.932, "b": 8.971, "c": 13.251}, "sites": [["In", "4g", 0, 0.2786, 0], ["In", "4i", 0, 0, 0.1514], ["In", "8l", 0, 0.2364, 0.3466], ["Ga", "2b", 0, 0.5, 0.5], ["Sn", "4j", 0.5, 0, 0.317]], "relaxed_in": "r²SCAN", "starting_structure": "a calculated one from the Alexandria database"}, "ground_state": {"method": "r²SCAN", "program": "dft", "energy_above_hull_meV_per_atom": 80, "magnetic_order": "none"}, "notes_on_the_results": {"notes": ["The plasma frequency is 6.54 eV along b, 6.42 along a and 6.29 along c, with a root mean square of 6.42. On their own k-mesh, these sums have 0.41 states per eV and atom at the Fermi level.", "The resistivity times λ is 12.6 × 10⁻¹⁶ Ω m² along b, 12.8 along a and 13.3 along c, with a harmonic mean of 12.9."]}, "run_times": {"this_property": ["r²SCAN single point with band energies, 14 runs (11 atoms, 192 k-points): from 12 s (bands at 54 k-points) to 80 s (bands at 2,124 k-points) on 16 vCPUs (AMD EPYC), summing to 8.9 min.", "BoltzTraP2, band interpolation and Boltzmann transport, 5 runs (11 atoms, 8 bands): from 10 s (54 irreducible k-points) to 44 s (2,349 irreducible k-points) on 4 vCPUs (AMD EPYC), summing to 98 s.", "BoltzTraP2, band interpolation and Boltzmann transport (11 atoms, 8 bands, 6,374 irreducible k-points): 3.1 min on 32 vCPUs (AMD EPYC).", "Together these used 4.2 vCPU-hours."]}}